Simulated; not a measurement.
{"formula": "In5GaBi2", "space_group": "Pbam", "property": "optical response and colour of a metal", "method": {"name": "r²SCAN+rVV10", "program": "dft", "known_error": "In our tests on 21 metals, its reflectance near 633 nm missed the measured one by 4 percentage points in the median, but by 19 to 28 in copper, TiN and AuAl₂, and in an earlier test by 38 in VN."}, "notes": ["The spectrum is that of independent particles, without local fields or spin–orbit coupling. The free electrons' damping isn't calculated, but taken as 0.1 eV. The transitions between bands are smeared by 0.1 eV, and their lifetimes, which would smooth peaks and dips, are left out.", "A reflectance is a flat surface's at normal incidence, and the colour is that of its mirror reflection in daylight. They and ε are means over polarisations. The film is free-standing and has that mean ε, and the sunlight is AM1.5G. The sphere is far smaller than the wavelength, and a value for a range is a mean over photon energy.", "The lowest plasmon is taken as the first energy at which ε₁ rises through zero with an ε₂ under 2, or under 5 if that zero is sharp. The strongest peak of energy loss can lie far higher. Over 8 eV ε₁ often grazes zero, so the plasmon can be many eV wide, and another zero could have counted. Its energy hasn't been tested against measurement."], "values": {"unscreened_plasma_energy_of_free_electrons_eV": 6.15, "least_unscreened_plasma_energy_over_polarisations_eV": 5.46, "polarisation_of_plasmon_and_onset": "along c", "lowest_plasmon_eV": 11.59, "interband_onset_eV": null, "reflectance_percent": {"450 nm": 84, "550 nm": 84, "633 nm": 83, "650 nm": 83}, "permittivity_at_633_nm": {"ε1": -38, "ε2": 29}, "interband_ε2": {"0.5 eV": 208, "0.75 eV": 113, "1 eV": 82, "1.25 eV": 68, "1.5 eV": 51, "2 eV": 27, "3 eV": 8.9, "5 eV": 1.7}, "plasmonic_quality_−ε1/ε2_at_633_nm": 1.3, "colour_CIELAB": {"L*": 93, "a*": 0, "b*": 0, "C*": 0}, "sunlight_absorbed_by_an_opaque_piece_percent": 16, "daylight_through_a_10_nm_film_percent": 11, "width_of_hyperbolic_range_eV": 0.0, "absorption_of_a_small_sphere_in_water_um2_per_um3": {"400 to 700 nm": 5.2, "700 to 1350 nm": 1.5}, "mean_interband_ε2_from_800_to_2500_nm": 94}, "structure": {"cell": {"a": 8.739, "b": 14.333, "c": 3.401}, "sites": [["In", "2a", 0, 0, 0], ["In", "4g", 0.019, 0.2261, 0], ["In", "4h", 0.2039, 0.6252, 0.5], ["Ga", "2c", 0, 0.5, 0], ["Bi", "4h", 0.2263, 0.3832, 0.5]], "relaxed_in": "r²SCAN+rVV10", "starting_structure": "a calculated one from the Alexandria database"}, "ground_state": {"method": "r²SCAN+rVV10", "program": "dft", "energy_above_hull_meV_per_atom": 89, "magnetic_order": "none"}, "notes_on_the_results": {"notes": ["The free electrons' plasma energy is 6.15 eV (5.5 along a, 6.1 along b and 6.9 along c). The plasmon is given for light polarised along c, where the crystal conducts best. With the transitions between bands, the lowest plasmon lies at 11.59 eV, where that polarisation's ε₁ rises through zero and ε₂, with the free electrons' part, is 0.19.", "For light polarised along c, the ε₂ of the transitions between bands is already over 1 at 0.3 eV, the lowest energy that is looked at, so no onset is given. A clear window, in which it stays under 1 just above the plasmon, is looked for only where the plasmon lies under 5 eV.", "At 633 nm, depending on the polarisation, it reflects 82% along a, 84% along b and 85% along c, a contrast of 3 points.", "The absorption of a small sphere of it in water has no strong, clear peak between 0.5 and 5 eV, but rises to 67 μm² per μm³ by 5 eV. The sphere's plasmon needs ε₁ near −3.5 and a small ε₂."]}, "run_times": {"this_property": ["r²SCAN+rVV10 single point with independent-particle optics (16 atoms, 168 k-points, 84-point k-mesh for the optics, 231 bands, k·p interpolation between the k-points): 53 s on 16 vCPUs (AMD EPYC)."]}}